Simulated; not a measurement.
{"formula": "CsErCdTe3", "space_group": "Cmcm", "property": "point defect", "of": {"defect": "Er on Cd's site"}, "method": {"name": "r²SCAN+rVV10 supercell at one k-point, searched from several starting structures in PBEsol, corrected for its size, and set against HSE06's band edges, with the 4f electrons of Er held in the core, as many as Er³⁺ has", "program": "VASP 6.6.1, with our DFT code for the band edges and the permittivity, and pydefect 0.10.1 for the correction", "known_error": "This sort of defect wasn't checked systematically, but donors' levels deeper than 0.1 eV were 0.4 eV from measured ones on average, and anion vacancies' 0.6 eV; any level at which the 4f shell of Er gains or loses an electron is missing, and so is any charge that needs one; formation energies were 0.5 eV off for Schottky and Frenkel pairs, nearly all in halides, and a like calculation of neutral oxygen vacancies was 0.8 eV off."}, "notes": ["Charges from +1 to −1 were calculated, in a supercell of 48 atoms whose images lie 10.7 Å apart. There, at one mean-value k-point, away from Γ, VASP relaxed eleven defect structures with PBEsol, and then, with r²SCAN+rVV10, the best at each charge that the defect held. A relaxation stops, often at its first step in the second functional, once it is predicted to gain under 4 meV more in the first or 8 meV in the second, and that gain is counted. One that runs out of steps may have up to 50 meV left. The size correction (after Kumagai and Oba) uses a static permittivity of 7.3 to 14.3 by axis.", "Only the nearest neighbours are listed, so longer bonds may be left out.", "The remaining notes are on the crystal's structure and ground state.", "Er is calculated as trivalent, with its 4f electrons held in the core, so their moment and levels are left out. Its PAW file is pslibrary's, regenerated with an added f projector that was set by agreement with VASP.", "The gap in r²SCAN+rVV10 is typically 20 to 30% too narrow, by our tests.", "With spin–orbit coupling a gap in r²SCAN+rVV10 is usually too narrow, so it needn't be nearer the real one than the gap without.", "The ground state's values with spin–orbit coupling are our DFT code's without it, plus the changes that VASP finds in r²SCAN, since our DFT code can't add it with our PAW files that hold 4f electrons in the core."], "caution": "Some of these results are doubtful; see the notes after them.", "values": {"host_band_gap_eV": 2.2, "stable_charges": [1, 0], "further_charges_may_be_stable": true, "transition_levels": [{"charges": "+1/0", "above_valence_band_eV": null, "below_conduction_band_eV": null}], "formation_energy_with_fermi_level_at_valence_band_top_eV": {"+1": 0.05, "0": null, "-1": 4.09}, "formation_energy_with_fermi_level_in_mid_gap_eV": 1.15, "growth_for_these_energies": {"favours_the_defect": "most", "chemical_potentials_from_elements_at_0_K_eV": {"Er": -2.46, "Cd": 0.0}, "in_equilibrium_with": ["elemental Cd", "solid CsErTe₂ (structure by analogy)", "solid CsEr₃Te₅ (structure by analogy)"]}, "opposite_growth": {"chemical_potentials_from_elements_at_0_K_eV": {"Er": -4.29, "Cd": -1.02}, "in_equilibrium_with": ["solid Cs₂Cd₃Te₄ from the Materials Project", "solid CdTe from the Materials Project", "solid Cs₂Te₅ from the Materials Project"], "adds_to_formation_energy_eV": 0.82}, "unpaired_electrons_outside_4f_shells": {"+1": 0, "0": 1}}, "structure": {"cell": {"a": 4.465, "b": 16.732, "c": 11.707}, "sites": [["Cs", "4c", 0, 0.2511, 0.25], ["Er", "4a", 0, 0, 0], ["Cd", "4c", 0, 0.5416, 0.25], ["Te", "4c", 0, 0.9362, 0.25], ["Te", "8f", 0, 0.3762, 0.5435]], "relaxed_in": "r²SCAN+rVV10", "starting_structure": "a measured one from the Crystallography Open Database"}, "ground_state": {"method": "r²SCAN+rVV10", "program": "our DFT code", "energy_above_hull_meV_per_atom": 0, "magnetic_order_without_4f_moments": "none"}, "notes_on_the_results": {"notes": ["Aligned by the mean electrostatic potential, HSE06's valence-band top lies 0.21 eV below r²SCAN+rVV10's, and its conduction-band bottom 0.15 eV above r²SCAN+rVV10's, whose gap is 1.84 eV with the supercell's settings. These values leave out spin–orbit coupling, which narrows the ground state's gap by 0.26 eV. The 4f electrons of Er are held in the core, so any band edge, level or trapping that they would bring is left out. Unless it is said below, a deep level stays put while those edges move, so its depth changes by that edge's shift.", "It isn't known whether the defect can turn negative.", "At a charge of +1, it has 4 Te at 2.87 Å, where Cd had 4 Te at 2.78 to 2.85 Å, and lies 0.3 Å off the site. At a charge of 0 the defect has the localised electron. It is shared by two Er, which close from 3.85 to 3.71 Å and hold 34% and 14% of its orbital.", "The following capture's numbers are only for information, and aren't settled, since the energy of one of its two charges isn't. At a charge of 0 the defect can capture a hole from the valence-band top, which frees 1.73 eV. The atoms then move, by 3.9 amu^½ Å in mass-weighted distance, and give 0.31 eV to phonons, so the emission peaks at 1.41 eV. Of that relaxation, 0.14 eV is the correction for the cell's size, mostly for the ions' polarisation beyond it. The motion and its forces are only those within the cell. By the forces that set off that motion, the phonons' mean energy is 14 meV, and so the Huang–Rhys factor is 23. That makes the band 0.15 eV wide at half its height in the cold, and 0.30 eV at 300 K. The two states' parabolas cross 1.6 eV up, which is the classical barrier to capture without light. Any error in HSE06's gap passes into these energies.", "At a charge of 0 the electron is loosely trapped. In our tests such ones came out up to 1.1 eV deeper than in HSE06, so that charge's energy and levels aren't settled.", "These numbers aren't settled, and are only for information. With the Fermi level at the valence-band top, the formation energy came out at 1.78 eV at a charge of 0. A localised carrier's energy is from an orbital of the distorted cell without it, and moves with its band edge from r²SCAN to HSE06. Counted from the valence-band top, the runs put the level (+1/0) at 1.73 eV.", "The remaining notes are on the crystal's structure and ground state.", "The ground state's band edges weren't searched for again with spin–orbit coupling, so its gap with that may be too wide."]}, "run_times": {"this_property": ["Our DFT code, r²SCAN single point, 2 runs (12 atoms): 7 s (24 k-points) and 13 s (120 k-points) on 4 vCPUs (AMD EPYC).", "Our DFT code, r²SCAN single point with band energies (12 atoms, 24 k-points, bands at 48 k-points): 9 s on 16 vCPUs (AMD EPYC).", "Our DFT code, r²SCAN single point with band energies, 2 runs (12 atoms): 7 s (24 k-points, bands at 8 k-points) and 11 s (81 k-points, bands at 4 k-points) on 4 vCPUs (AMD EPYC).", "Our DFT code, HSE06 single point with band energies (12 atoms, 24 k-points, bands at 1 k-point): 2.1 min on 16 vCPUs (Intel Xeon).", "Our DFT code, r²SCAN DFPT Γ-point phonons, permittivity and Born charges with their ground state (12 atoms, 48 k-points, 256-point k-mesh for the field's response in a reduced basis): 13 min on 16 vCPUs (Intel Xeon).", "pydefect, finite-size charge corrections, 16 runs: 2 to 3 s each on 4 vCPUs (AMD EPYC), summing to 43 s.", "Its runs, timed or not, include those on the perfect crystal, and any on an element, but not those behind its hull of competing phases."]}}